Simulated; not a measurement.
{"formula": "MgZnSe2", "space_group": "P-4m2", "property": "point defect", "of": {"defect": "Al on Zn's site"}, "method": {"name": "HSE06 supercell at one k-point, with the atoms relaxed from where r²SCAN+rVV10 left them after a search in PBEsol, and corrected for its size, with r²SCAN+rVV10's changes of energy in a larger supercell of 96 atoms", "program": "VASP 6.6.1, with our DFT code for the band gap and the permittivities, and pydefect 0.10.1 for the correction", "known_error": "Twenty donors' levels were 0.13 eV from measured ones on average, but the eight deeper than 0.1 eV were 0.3 off and the worst 1.2; those tests had no larger supercell and no relaxation in the hybrid."}, "notes": ["Charges from +1 to −1 were calculated, in a supercell of 48 atoms whose images lie 10.8 Å apart. There, at one mean-value k-point, away from Γ, VASP relaxed nine defect structures with PBEsol, and then, with r²SCAN+rVV10, the best at each charge that the defect held. A relaxation stops, often at its first step in the second functional, once it is predicted to gain under 4 meV more in the first or 8 meV in the second, and that gain is counted. One that runs out of steps may have up to 50 meV left. The size correction (after Kumagai and Oba) uses a static permittivity of 7.8 to 8.1 by axis.", "A DX centre isn't ruled out, since the search has missed that deep state of charge −1 in other such donors. Only the nearest neighbours are listed, so longer bonds may be left out.", "The remaining notes are on the crystal's structure and ground state.", "The gap in r²SCAN+rVV10 is typically 20 to 30% too narrow, by our tests."], "caution": "Some of these results are doubtful; see the notes after them.", "values": {"host_band_gap_eV": 2.94, "stable_charges": [1, 0], "further_charges_may_be_stable": true, "transition_levels": [{"charges": "+1/0", "above_valence_band_eV": 2.9, "below_conduction_band_eV": 0.04, "kind": "shallow donor"}]}, "structure": {"cell": {"a": 4.08, "c": 5.817}, "sites": [["Mg", "1a", 0, 0, 0], ["Zn", "1c", 0.5, 0.5, 0.5], ["Se", "2g", 0, 0.5, 0.2629]], "relaxed_in": "r²SCAN+rVV10", "starting_structure": "an ordered model of a disordered alloy, made by putting other elements into a structure from the Materials Project or the Crystallography Open Database and relaxing it with the learned potential PET-OMat"}, "ground_state": {"method": "r²SCAN+rVV10", "program": "our DFT code", "energy_above_hull_meV_per_atom": 30, "magnetic_order": "none"}, "notes_on_the_results": {"notes": ["VASP then relaxed the perfect cell and three of the defect's structures in HSE06, on the same lattice but without dispersion forces. The perfect cell's atoms moved by up to 0.01 Å, which gained 0.00 eV, and the defect's structures were given the same moves beforehand. The valence-band top is the perfect cell's highest level, moved by r²SCAN's step from its k-point to the true top, and the gap of 2.9 eV is HSE06's by our DFT code.", "With r²SCAN+rVV10, VASP also relaxed the states that are stable or nearly so in a larger supercell, of 96 atoms whose images lie 14.2 Å apart, and corrected them likewise. That changed their energies by −0.01 eV at +1. HSE06 wasn't run in that cell, and its energies at those charges are given the same changes.", "As the Fermi level rises through the gap, the defect's charge goes from +1 to 0. (+1/0) is shallow: no deeper state of its electron was found, and a hydrogen-like model with a calculated band mass of 0.18 free-electron masses binds it by roughly 0.038 eV. No negative state was found to be stable in the gap (though the crossing (+1/−1) lies only 0.36 eV inside the conduction band).", "Counting from the valence-band top, the study from r²SCAN+rVV10's energies, in the same gap, has (+1/0) shallow, about 0.038 eV from the conduction-band bottom by a hydrogen-like model.", "At a charge of +1, it has 4 Se at 2.41 Å, where Zn had 4 Se at 2.47 Å.", "At a charge of −1 it can rearrange, but the best such structure that was found misses being stable by 0.76 eV where it comes nearest: it has 3 Se at 2.48 to 2.53 Å and 2 Mg at 2.84 Å, where Zn had 4 Se at 2.47 Å, and lies 1.4 Å off the site.", "The defect's own relaxation in HSE06 gained 0.00 eV at +1, 0.01 eV at 0 and 0.01 eV at −1.", "A shallow level's depth isn't the hybrid's own, since the model takes its mass and permittivity from the study in r²SCAN. HSE06 often makes so wide a gap too narrow, by a few tenths of an eV or, in the widest, by over 2 eV, so levels may lie further from one edge or both than is given, and one just inside the true gap may be missed.", "The remaining notes are on the crystal's structure and ground state.", "Another structure of this formula, one from Alexandria in space group Pna2_1, lies 6 meV per atom below the crystal."]}, "run_times": {"this_property": ["Our DFT code, r²SCAN single point, 2 runs (4 atoms): 5 s (96 k-points) and 6 s (392 k-points) on 4 vCPUs (AMD EPYC).", "Our DFT code, r²SCAN single point with band energies, 3 runs (4 atoms): from 4 s (96 k-points, bands at 3 k-points) to 8 s (96 k-points, bands at 78 k-points) on 4 vCPUs (AMD EPYC), summing to 17 s.", "Our DFT code, HSE06 single point with band energies (4 atoms, 108 k-points, bands at 1 k-point): 15 s on 16 vCPUs (AMD EPYC).", "Our DFT code, r²SCAN DFPT Γ-point phonons, permittivity and Born charges with their ground state (4 atoms, 150 k-points, further k-points of its own for the field's response): 31 s on 4 vCPUs (AMD EPYC).", "pydefect, finite-size charge corrections, 18 runs: 2 to 4 s each on 4 vCPUs, summing to 40 s.", "Its runs, timed or not, include those on the perfect crystal, and the semilocal search for the defect's structures."]}}